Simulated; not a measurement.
{"fragment": "SiH3SiH2SiH2", "formula": "Si3H7", "covered_by": "Si*, 12 in the cell, or 8.8 a nm²", "face": "C54-TiSi₂(111)", "about": "Part of a network of reactions for the thermal atomic layer deposition of TiSi2 on itself. The slab was cut from the crystal at rev-vdW-DF2's lattice (a = 4.805, b = 8.267, c = 8.541 Å), and is 6.9 Å thick, with its lowest 42% of atoms held and Si outermost. In rev-vdW-DF2 it had the lowest surface energy of 26 endings of 9 low-index faces that aren't polar, each in its smallest cell, at chemical potentials midway between those of the film's equilibria with its two neighbouring solids. In rev-vdW-DF2's tests of this slab with Cl, CO and an adatom, a finer k-mesh than the energies' moved an energy of adsorption by up to 0.01 eV (1.1%), a wider cell (where the site was the same) by 0.006 eV (0.5%), and more held layers by 0.04 eV (3.5%), where the percentages are of those energies' mean size. The film is taken to be this form of the crystal, though it may grow in another, or be amorphous.", "method": "Plane-wave PAW DFT in our DFT code. rev-vdW-DF2 made the structures and vibrations, from starts that learned potentials proposed, and r²SCAN+rVV10, optB88-vdW and RPBE are single points on those structures. optB88-vdW is close kin to rev-vdW-DF2, so their agreement shows little. RPBE has no dispersion, so it binds large fragments too weakly, to the slab and to each other. A star marks what is adsorbed. Energies are electronic, with no zero-point energy unless they say so. PET-MAD ran with D3 dispersion. The slab is Ti24Si48, with its lowest 30 atoms held, in a cell of 1.36 nm² by 25 Å, with a dipole correction. Its k-mesh is 2×2 shifted for structures and 3×3 for energies, which are extrapolated from a Gaussian smearing of 0.2 eV. Each energy had a search for lower electronic states. rev-vdW-DF2's also tested for a magnet, and the other methods have spin only where it found one. In a bond or a structure the slab's atoms are marked (s) and the layer's (l), and z is from the slab's highest atom under the layer alone. Atoms count as bonded within 1.22 times the sum of their covalent radii plus 0.1 Å, and hollows of different stacking aren't told apart. Wavenumbers are with the slab held still, so by the reduced mass the stretch of a bond to one of its atoms is too low, by up to about half where that atom is much the lighter. The layer is held still too, so the stretch of a heavy atom's bond to one of its light atoms can be several times too low. The layer serves as the surface. Its atoms stay near their places in the lowest arrangement found in which all touch the slab, and none of the slab's moves by over about 1.8 Å. Each energy is taken against that layer alone. Whatever the equation names is added to the whole layer. Whether such a layer would form, or last at a process's temperature, isn't tested here.", "the_layer_alone_in_rev-vdW-DF2": {"copies_by_their_bonds": {"Si to 4 Si and 2 Ti": 6, "Si to 2 Si and 1 Ti": 6}, "contacts_of_bonding_length_between_copies": {"Si–Si": 12}, "it_rebuilds_the_face": "It moves atoms of the slab by up to about 1.2 Å."}, "known_errors": ["Against 9 binding energies of H, O and small molecules on Ru, Rh and Ir, derived from measurements, the mean absolute error was 0.33 eV (29% of the mean size) in rev-vdW-DF2, 0.49 (43%) in r²SCAN+rVV10, 0.33 (29%) in optB88-vdW and 0.29 (25%) in RPBE. In rev-vdW-DF2, all of them were too strong. RPBE's error is mostly that of NH₃ and two alkanes, which it binds too weakly or not at all. In rev-vdW-DF2, 7 differences between them of over 0.2 eV (0.61 on average) were 25% off, and 100% had the right sign. So rev-vdW-DF2 missed our pass mark (0.2 eV and 25%, with differences under 50% off and 85% right in sign). Trends between faces are barely tested. No measured case had a halogen, a precursor or a large ligand, or was on Mo or a compound.", "That check is of clean faces. Among spectators only two values were checked, water's binding among O on Ru and CO's barrier to burning among O on Rh (with 0.44 of a layer, against the measured 0.5), and the mean absolute error was 0.18 eV (20% of the mean size) in rev-vdW-DF2, 0.33 (37%) in r²SCAN+rVV10, 0.18 (21%) in optB88-vdW and 0.27 (30%) in RPBE. These are too few for a pass.", "A lower arrangement may exist. A fragment that is no step's reactant has seldom had such a start.", "Of 161 random states and tops on covered faces, a search twice as long from another seed found one lower by over 0.1 eV for 29 (18%), by 1.12 eV at most, and only a higher one for 25. It found one for 1 of the 2 that had none.", "In 14 random cases with no spin in the narrower cells, VASP's r²SCAN+rVV10 gave the saddles' heights over their two ends within 0.008 eV of this program's on average (1.0% of their mean size), and 0.04 eV at worst."], "search": "The learned potential PET-MAD relaxed 112 starts, and then 64 changes to the lowest. Another learned potential relaxed the lowest again, with more starts. DFT relaxed 4 of the proposed structures.", "reaction": "3 SiH4(g) → SiH3SiH2SiH2* + 2.5 H2(g)", "its_energy_eV": {"covered": {"rev-vdW-DF2": -0.75, "r²SCAN+rVV10": -0.77, "optB88-vdW": -0.76, "RPBE": 0.07, "range": "0.84 eV, 143% of their mean size (0.02 eV without RPBE)", "signs": "differ, but only by RPBE's"}, "clean": {"rev-vdW-DF2": -0.8, "r²SCAN+rVV10": -0.8, "optB88-vdW": -0.6, "RPBE": 0.43}}, "rise_from_the_clean_face_eV": {"rev-vdW-DF2": 0.05, "r²SCAN+rVV10": 0.03, "optB88-vdW": -0.16, "RPBE": -0.35, "range": "0.40 eV, 271% of their mean size (0.21 eV without RPBE)", "signs": "differ"}, "in_rev-vdW-DF2": {"bonded": "Si to 1 Si", "bonded_on_the_clean_face": "Si to 1 Si and 1 Ti; Si to 1 Ti; H to 1 Si and 1 Ti", "bonds_to_the_slab_Å": {"Si1–Si(l)": [2.35]}, "own_bonds_Å": {"Si1–H2": 1.5, "Si1–H3": 1.5, "Si1–Si4": 2.35, "Si4–H5": 1.5, "Si4–H6": 1.5, "Si4–Si7": 2.35, "Si7–H8": 1.5, "Si7–H9": 1.49, "Si7–H10": 1.49}, "bader_charge_e": 0.19, "bader_charges_e": {"Si1": 1.38, "Si4": 1.31, "Si7": 1.98}, "work_function_eV": {"the_layer_alone": 5.03, "with_it": 4.78}, "wavenumbers_cm-1": "37 43 57 76 91 112 148 267 341 370 396 441 485 493 589 619 658 705 841 877 896 905 914 2116 2120 2129 2131 2139 2151 2158", "structure_Å": "Si1 0.00 0.00 3.32; H2 1.30 0.45 3.91; H3 -0.23 -1.43 3.69; Si4 -1.76 1.41 3.98; H5 -2.34 0.90 5.26; H6 -2.83 1.34 2.94; Si7 -0.95 3.59 4.34; H8 -0.09 3.54 5.57; H9 -2.07 4.55 4.58; H10 -0.12 4.07 3.20; Si(l) 0.20 0.08 0.98"}, "run_times": ["a search for a fragment's layers with the learned potential PET-MAD (102 atoms): 2,171 s on 16 vCPUs (AMD EPYC).", "anneals by molecular dynamics, and relaxations with a learned potential, and not DFT (84 atoms): 143 s on one shared H100.", "relaxations with a learned potential, and not DFT, 2 runs (84 to 94 atoms): 1 to 22 s each on one shared H100.", "rev-vdW-DF2 relaxation of a slab in our DFT code, 6 runs (84 to 94 atoms): 62 to 325 s each on 16 vCPUs (AMD EPYC, Intel Xeon).", "rev-vdW-DF2 single point on a slab in our DFT code, with a search for lower electronic states, 4 runs (84 to 94 atoms): 19 to 446 s each on 16 vCPUs (AMD EPYC).", "a search for a fragment's poses with the learned potential PET-MAD (94 atoms): 607 s on 16 vCPUs (AMD EPYC).", "r²SCAN+rVV10 single point on a slab in our DFT code, with a search for lower electronic states, 2 runs (84 to 94 atoms): 125 to 157 s each on 16 vCPUs (AMD EPYC).", "optB88-vdW single point on a slab in our DFT code, with a search for lower electronic states, 2 runs (84 to 94 atoms): 71 to 93 s each on 16 vCPUs (Intel Xeon).", "RPBE single point on a slab in our DFT code, with a search for lower electronic states, 2 runs (84 to 94 atoms): 53 to 77 s each on 16 vCPUs (AMD EPYC, Intel Xeon).", "rev-vdW-DF2 force constants of an adsorbate by finite differences in our DFT code, 2 runs (94 atoms): 297 to 358 s each on 16 vCPUs (AMD EPYC, Intel Xeon)."]}